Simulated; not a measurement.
{"formula": "La2YIr4Ge3", "space_group": "P-4m2", "property": "Mössbauer parameters", "of": {"nucleus": "193Ir"}, "method": {"name": "r²SCAN", "program": "dft", "known_error": "These runs use's own PAW data, which differ from the ground state's."}, "notes": ["Spin–orbit coupling is left out, which can move the gradients at and beside Ir. In our tests it moved some heavy elements' by next to nothing, and Bi's in Bi₂Se₃ by over half."], "structure": {"cell": {"a": 4.215, "c": 11.218}, "sites": [["La", "2g", 0, 0.5, 0.2666], ["Y", "1a", 0, 0, 0], ["Ir", "1c", 0.5, 0.5, 0.5], ["Ir", "1d", 0, 0, 0.5], ["Ir", "2g", 0, 0.5, 0.84], ["Ge", "1b", 0.5, 0.5, 0], ["Ge", "2g", 0, 0.5, 0.6191]], "relaxed_in": "r²SCAN", "starting_structure": "a calculated one from the Alexandria database"}, "values": {"sites": {"Ir1": {"isomer_shift_mm_per_s": -0.42, "quadrupole_splitting_mm_per_s": 1.79, "Vzz_1e21_V_per_m2": 11.6, "asymmetry": 0, "Vzz_axis": "along c"}, "Ir2": {"isomer_shift_mm_per_s": -0.46, "quadrupole_splitting_mm_per_s": 0.69, "Vzz_1e21_V_per_m2": 4.49, "asymmetry": 0, "Vzz_axis": "along c"}, "Ir3": {"isomer_shift_mm_per_s": 1.18, "quadrupole_splitting_mm_per_s": 6.37, "Vzz_1e21_V_per_m2": 41.1, "asymmetry": 0.19, "Vzz_axis": "at right angles to c"}}, "mean_isomer_shift_mm_per_s": 0.37}, "ground_state": {"method": "r²SCAN", "program": "dft", "energy_above_hull_meV_per_atom": 57, "magnetic_order": "none"}, "notes_on_the_results": {"notes": ["The parameters are for atoms at rest. Velocities are for the γ ray of 73 keV. The splitting has the sign of eQVzz, for the ground level's tabulated quadrupole moment Q of +751 mb (Stone, IAEA, INDC(NDS)-0833, 2021). A site's number counts its element's sites in the structure's order.", "By Löwdin's projections in the DFT code, Ir1's d orbitals hold 8.09 electrons, and dxy + dx²−y² − (dxz + dyz)/2 − dz² is −0.21, with z along the axis of Vzz; Ir2's d orbitals hold 8.06 electrons, and dxy + dx²−y² − (dxz + dyz)/2 − dz² is −0.15, with z along the axis of Vzz; Ir3's d orbitals hold 8.16 electrons, and dxy + dx²−y² − (dxz + dyz)/2 − dz² is −0.09, with z along the axis of Vzz. These counts move charge from anions to cations, so they compare only between sites with like neighbours, and to about 0.03 electron. A positive imbalance makes Vzz more positive, but uneven p orbitals, which aren't counted, often outweigh it.", "The isomer shift is against Ir metal, from the density at the nucleus by a straight line that is fitted to the measured shifts of 7 sites. So few sites make the known error itself unsure, and five of them are complex ions, which we calculated in salts of our own choice."]}, "run_times": {"this_property": ["r²SCAN single point with electric field gradients (10 atoms, 1,960 k-points): 2.6 min on 4 vCPUs (Intel Xeon).", "r²SCAN single point with electric field gradients on a coarser k-mesh as a check (10 atoms, 968 k-points): 2.1 min on 4 vCPUs (Intel Xeon).", "r²SCAN single point (10 atoms, 432 k-points): 43 s on 4 vCPUs (AMD EPYC).", "Together these used 22 vCPU-minutes."]}}